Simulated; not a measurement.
{"title": "On fluorinated rutile SnO₂(110), with 9.3 F per nm², SiCl₄ hands one Cl to one Sn atom, and leaves with one of the surface's halogen atoms", "sort": "barrier of a ligand exchange", "process": "A model of a step in thermal atomic layer etching. Materials and reagents are varied systematically, so this pair needn't be a known or workable etch.", "equation": "F* + SiCl₄ → Cl* + SiFCl₃", "notation": "A star marks what is bound to the surface. Each gas is the one written molecule, though some would condense or form dimers, as those of Al and Ga do strongly.", "surface": "fluorinated rutile SnO₂(110), with 9.3 F per nm². The reacting atom is one of the top Sn atoms, chosen for its bonds to F. It starts with 5 O and 1 F as neighbours, of which 1 F is terminal. Only paths that hand the ligand to that atom were searched.", "series": [{"series": "On fluorides and fluorinated surfaces, SiCl₄ hands one Cl to a metal atom, and leaves with one of the surface's halogen atoms", "what_changes": "the surface", "here": "fluorinated rutile SnO₂(110), with 9.3 F per nm²"}, {"series": "On fluorinated rutile SnO₂(110), with 9.3 F per nm², a reagent hands one Cl to one Sn atom, and leaves with one of the surface's halogen atoms", "what_changes": "the reagent", "here": "SiCl₄"}, {"series": "On fluorinated rutile SnO₂(110), with 9.3 F per nm², MCl₄ hands one Cl to one Sn atom, and leaves with one of the surface's halogen atoms", "what_changes": "the central atom M", "here": "Si"}, {"series": "On fluorinated rutile SnO₂(110), with 9.3 F per nm², a compound of Si hands one Cl to one Sn atom, and leaves with one of the surface's halogen atoms", "what_changes": "the ligands that stay", "here": "SiCl₄"}, {"series": "On fluorinated rutile SnO₂(110), with 9.3 F per nm², SiCl₄ hands one Cl after another to one Sn atom", "what_changes": "the number that the atom has already", "here": 0}, {"series": "On fluorinated rutile SnO₂(110), with 9.3 F per nm², SiL₄ hands one L to one Sn atom, and leaves with one of the surface's halogen atoms", "what_changes": "the ligand L", "here": "Cl"}], "method": {"slab": "The slab was cut from the bulk crystal, with 4 trilayers, of which the lowest 2 are held. Some of the top layer's O were each exchanged for two F, at places that were sought with the learned potential PET-MAD and ranked in r²SCAN+rVV10. Its back has the same ending, which is held too. For this record DFT relaxed all but the 78 held atoms of the slab's 156 (Sn₄₈O₈₄F₂₄), in a periodic cell of 11.71 by 11.71 Å at 70° (1.29 nm²) that is 32.5 Å high.", "dft": "Plane-wave PAW DFT, with a cutoff of 570 eV (around which the plane waves fade out), the Γ point alone, Gaussian smearing of 0.02 eV and a dipole correction. Each gas is one molecule in a box, at the same cutoff. Structures were converged on r²SCAN+rVV10's own forces, to 0.03 eV/Å unless a doubt says otherwise, by our optimiser, in which a learned potential only chooses the next point. Each energy is then a single point with a search for lower electronic states, magnetic ones included. The values in HSE06-D3(BJ), rev-vdW-DF2 and RPBE are such single points on r²SCAN+rVV10's structures, and not those methods' own minima or saddles. RPBE has no dispersion term, so can put a state that dispersion binds, as it does a large adsorbed molecule, far too high.", "search": "Paths were searched with the potential PET-MAD (PET-MAD-S 1.6, learned from r²SCAN without spin), with D3(BJ) added. From 60 choices of reacting atoms it relaxed 206 poses with the bonds half made, tried to climb from 32 of them to saddles, and drove the bonds from 20 other starts, and found 25 paths, repeats included. The choices were of these sorts: Si goes to a terminal F of the same Sn atom; Si goes to a terminal F that isn't bonded to that Sn atom; Si goes to a bridging F that isn't bonded to that Sn atom. One of the lowest paths was then tried in DFT. Each saddle has a negative curvature in DFT, and was followed down on both sides. A lower path, or another reaction altogether, may exist. Any barrier between the gas and the path's start wasn't searched for in DFT. Where a path's products lie above its saddle, it was ranked mostly by their energy in the potential. The potential also searched for deeper bound states, from about 30 starts in which the ligand had already passed. By the potential, none was deep enough for its rise to the products to exceed the path's largest.", "zero_point_terms": "They are harmonic, from the vibrations of 12 atoms at and around the reacting bonds, with all the others held.", "warnings": "The optimiser's points go through the program's interface for dynamics, which can warn of a trajectory's energy whenever the search jumps to an unrelated structure. A real change of electronic state at a given structure shows against its single point, and is then listed as a doubt."}, "known_errors": ["This sort missed our check against the temperatures at which chlorosilanes begin to exchange Cl for F on fluoride powders, which tests only an order. Over 14 cases, the path's highest point over the free reagent in r²SCAN+rVV10 put 16 of 22 like pairs (73%) in the measured order, where the mark was 75% and chance gives 50%. No other reagent or sort of surface was tested. Si(CH₃)₄, which doesn't react, lay above SiCl₄ on 5 of the 5 fluorides that have both values, where the mark was 5 of 6. No single step's measured barrier was found.", "A search with twice the effort and another seed led DFT to a highest saddle or a product over 0.1 eV lower in 8 of 28 repeated cases (by up to 1.19 eV), and to another sort of outcome in 3. On bare oxides alone, it found a lower one in 4 of 7. A finer k-mesh changed 14 cases' energies by 0.003 eV on average (0.4% of their mean size), and by at most 0.01.", "Molecules and crystals passed our check of the changes between like cases, against measured or tabulated enthalpies, which include the vibrations that these energies lack. r²SCAN+rVV10's mean errors, with their shares of the enthalpies' mean size, were 0.17 eV (5%) for 19 sublimations of halides, 0.10 eV (9%) for 13 gaseous dimers and adducts, 0.31 eV (33%) for 9 gas reactions that each exchange two to four F for Cl (half of it from InF₃ alone) and 0.33 eV (35%) for 4 reactions that form gaseous acetylacetonates. In the first two groups its values mostly lie above the enthalpies. On r²SCAN+rVV10's structures the four shares were 4, 8, 50 and 52% in HSE06-D3(BJ); 11, 10, 39 and 46% in rev-vdW-DF2; 43, 42, 41 and 53% in RPBE; 4, 5, 35 and 24% in ωB97M-V.", "Energies are electronic ones, extrapolated to no smearing, with no zero-point, thermal or entropy terms and no spin–orbit coupling. They hold for this slab and coverage, and the slab's size wasn't varied for this case."], "doubts": ["Binding on this face changes with the number of layers. On the bare slab, split water is bound about 0.1 eV (6%) more weakly than with five or six."], "reacting_bonds": {"site_and_mechanism": "Si goes to a terminal F of the same Sn atom", "bonds_to_form": ["Cl158–Sn139", "Si157–F151"], "bonds_to_break": ["Si157–Cl158"], "bonds_free_to_break_or_stay": ["F151–Sn139"]}, "outcome": "One saddle was found on the path.", "values": [{"quantity": "barrier", "definition": "The energy of the saddle less that of the adsorbed complex. The path itself starts 0.04 eV above the latter, and no barrier between those two was calculated.", "eV": {"r²SCAN+rVV10": 1.14, "HSE06-D3(BJ)": 1.24, "rev-vdW-DF2": 1.12, "RPBE": 1.68}, "agreement": "The slab's 3 methods with dispersion span 0.12 eV, or 11% of r²SCAN+rVV10's value.", "zero_point_term_to_add_eV": {"r²SCAN+rVV10": -0.01}}, {"quantity": "saddle's energy from the gas", "definition": "The energy of the saddle less that of the reactants apart. It's negative where the saddle lies below the gas's level.", "eV": {"r²SCAN+rVV10": 0.69, "HSE06-D3(BJ)": 0.72, "rev-vdW-DF2": 0.77, "RPBE": 1.97}, "agreement": "The slab's 3 methods with dispersion agree on the sign, and span 0.08 eV, or 12% of r²SCAN+rVV10's value. RPBE, without dispersion, has the same sign as r²SCAN+rVV10.", "zero_point_term_to_add_eV": {"r²SCAN+rVV10": 0.01}}, {"quantity": "reverse barrier", "definition": "The energy of the saddle less that of the path's end.", "eV": {"r²SCAN+rVV10": 1.92, "HSE06-D3(BJ)": 2.01, "rev-vdW-DF2": 1.84, "RPBE": 2.26}, "agreement": "The slab's 3 methods with dispersion span 0.17 eV, or 9% of r²SCAN+rVV10's value.", "zero_point_term_to_add_eV": {"r²SCAN+rVV10": -0.02}}, {"quantity": "largest rise", "definition": "Each method's own largest rise from one state to a later one, between the reactants and the products, among the states that it calculated. In r²SCAN+rVV10 it's from the adsorbed complex to the saddle.", "eV": {"r²SCAN+rVV10": 1.14, "HSE06-D3(BJ)": 1.24, "rev-vdW-DF2": 1.12, "RPBE": 1.97}, "agreement": "The slab's 3 methods with dispersion span 0.12 eV, or 11% of r²SCAN+rVV10's value.", "zero_point_term_to_add_eV": {"r²SCAN+rVV10": -0.01}}, {"quantity": "adsorption energy", "definition": "The energy of the adsorbed complex less that of the reactants apart. It's negative where the gas binds, before it reacts. Only places near the reacting sites were searched.", "eV": {"r²SCAN+rVV10": -0.45, "HSE06-D3(BJ)": -0.53, "rev-vdW-DF2": -0.34, "RPBE": 0.29}, "agreement": "The slab's 3 methods with dispersion agree on the sign, and span 0.19 eV, or 42% of r²SCAN+rVV10's value. RPBE, without dispersion, has the opposite sign to r²SCAN+rVV10.", "zero_point_term_to_add_eV": {"r²SCAN+rVV10": 0.01}}, {"quantity": "reaction energy", "definition": "The energy of the products apart less that of the reactants apart. It's negative where the step releases energy. The surface after was relaxed from this path's end, and may not be in its lowest form.", "eV": {"r²SCAN+rVV10": -0.77, "HSE06-D3(BJ)": -0.81, "rev-vdW-DF2": -0.73, "RPBE": -0.54}, "agreement": "The slab's 3 methods with dispersion agree on the sign, and span 0.08 eV, or 10% of r²SCAN+rVV10's value. RPBE, without dispersion, has the same sign as r²SCAN+rVV10.", "zero_point_term_to_add_eV": {"r²SCAN+rVV10": 0.01}}, {"quantity": "reaction energy before anything leaves", "definition": "The energy of the path's end less that of the reactants apart.", "eV": {"r²SCAN+rVV10": -1.22, "HSE06-D3(BJ)": -1.3, "rev-vdW-DF2": -1.06, "RPBE": -0.29}, "agreement": "The slab's 3 methods with dispersion agree on the sign, and span 0.24 eV, or 20% of r²SCAN+rVV10's value. RPBE, without dispersion, has the same sign as r²SCAN+rVV10.", "zero_point_term_to_add_eV": {"r²SCAN+rVV10": 0.02}}, {"quantity": "desorption energy of what leaves", "definition": "The energy of the products apart less that of the path's end. It includes the surface's relaxation afterwards, and no barrier to it was searched for.", "eV": {"r²SCAN+rVV10": 0.46, "HSE06-D3(BJ)": 0.49, "rev-vdW-DF2": 0.33, "RPBE": -0.25}, "agreement": "The slab's 3 methods with dispersion agree on the sign, and span 0.16 eV, or 35% of r²SCAN+rVV10's value. RPBE, without dispersion, has the opposite sign to r²SCAN+rVV10.", "zero_point_term_to_add_eV": {"r²SCAN+rVV10": -0.01}}], "rate_constants": {"about": "log₁₀ of rates in s⁻¹ over one saddle at one site, by harmonic transition-state theory. Each takes its method's energies, and r²SCAN+rVV10's quantum vibrations of the atoms that the zero-point terms cover, with those under 50 cm⁻¹ raised to that. The spread is that of the methods with dispersion. It isn't the whole error, since tunnelling, other paths, anharmonic motion and the other atoms' entropy are left out. None is given where a barrier is too low for the theory, or from a molecule that the method binds by under 3kT. They haven't been checked against measurements, and aren't rates of growth or etching.", "tables": [{"of": "From the gas over the saddle. It's for a free site and an ideal gas at 1 Torr, and holds while adsorbed molecules mostly desorb again. None is given where they would mostly fill the site.", "rates": [{"celsius": 150, "log10_per_second": {"r²SCAN+rVV10": -8.3, "HSE06-D3(BJ)": -8.5, "rev-vdW-DF2": -9.2, "RPBE": -23.4}, "spread_in_decades": 0.9}, {"celsius": 250, "log10_per_second": {"r²SCAN+rVV10": -6.5, "HSE06-D3(BJ)": -6.7, "rev-vdW-DF2": -7.3, "RPBE": -18.8}, "spread_in_decades": 0.8}, {"celsius": 350, "log10_per_second": {"r²SCAN+rVV10": -5.3, "HSE06-D3(BJ)": -5.5, "rev-vdW-DF2": -6.0, "RPBE": -15.6}, "spread_in_decades": 0.7}]}, {"of": "From the adsorbed complex over the saddle. The molecule can desorb instead, so this doesn't rank gases by how readily they react.", "rates": [{"celsius": 150, "log10_per_second": {"r²SCAN+rVV10": -2.0, "HSE06-D3(BJ)": -3.2, "rev-vdW-DF2": -1.7, "RPBE": null}, "spread_in_decades": 1.5}, {"celsius": 250, "log10_per_second": {"r²SCAN+rVV10": 0.6, "HSE06-D3(BJ)": -0.4, "rev-vdW-DF2": 0.8, "RPBE": null}, "spread_in_decades": 1.2}, {"celsius": 350, "log10_per_second": {"r²SCAN+rVV10": 2.4, "HSE06-D3(BJ)": 1.5, "rev-vdW-DF2": 2.5, "RPBE": null}, "spread_in_decades": 1.0}]}, {"of": "Backwards from the path's end over the saddle. The molecule can desorb instead, so this doesn't rank gases by how readily they react.", "rates": [{"celsius": 150, "log10_per_second": {"r²SCAN+rVV10": -11.0, "HSE06-D3(BJ)": -12.2, "rev-vdW-DF2": -10.0, "RPBE": null}, "spread_in_decades": 2.2}, {"celsius": 250, "log10_per_second": {"r²SCAN+rVV10": -6.7, "HSE06-D3(BJ)": -7.6, "rev-vdW-DF2": -5.9, "RPBE": null}, "spread_in_decades": 1.7}, {"celsius": 350, "log10_per_second": {"r²SCAN+rVV10": -3.7, "HSE06-D3(BJ)": -4.5, "rev-vdW-DF2": -3.1, "RPBE": null}, "spread_in_decades": 1.4}]}]}, "states": {"about": "All of these are r²SCAN+rVV10's, unless a key names another method. An atom's number is its place in the cell, and a bonded neighbour is any atom within about 1.3 times the sum of the covalent radii, which at a saddle can be a mere contact. Energies count from the surface before the step, with any arriving gas far away. An imaginary wavenumber is from DFT's curvature along a direction that the optimiser's model gave, so its size is a lower limit. A slab's gap and edges are those of the whole thin slab at its k-points, surface states and underside included, so they aren't the material's own. Where a molecule has no bound empty level, its LUMO is a state of its box. The dipole is the whole cell's, and is positive where its positive end is on top.", "in_order": [{"state": "the surface before the step", "is": "a minimum", "lengths_Å": {"F151–Sn139": 1.9}, "bonded_neighbours_Å": {"Sn139": "F151 1.90, O109 2.09, O123 2.09, O131 2.09, O127 2.09, O121 2.09", "F151": "Sn139 1.90"}, "bader_charges_e": {"Sn139": 2.65, "F151": -0.7}, "gap_eV": {"r²SCAN+rVV10": 2.17, "HSE06-D3(BJ)": 3.29}, "band_edges_from_the_vacuum_eV": {"r²SCAN+rVV10": {"highest_filled": -9.93, "lowest_empty": -7.76}, "HSE06-D3(BJ)": {"highest_filled": -10.93, "lowest_empty": -7.64}}, "dipole_e_Å": -0.01}, {"state": "the arriving gas", "is": "a molecule of SiCl₄", "lengths_Å": {"Si157–Cl158": 2.02}, "bonded_neighbours_Å": {"Si157": "Cl161 2.02, Cl158 2.02, Cl159 2.02, Cl160 2.02", "Cl158": "Si157 2.02"}, "bader_charges_e": {"Si157": 3.03, "Cl158": -0.76}, "homo_lumo_gap_eV": {"r²SCAN+rVV10": 7.08, "HSE06-D3(BJ)": 7.89}}, {"state": "the adsorbed complex", "is": "a minimum off the path, the lowest that was found with the gas whole, which may lie at another site", "energy_eV": -0.45, "lengths_Å": {"Si157–Cl158": 2.02, "Cl158–F151": 3.01, "Cl161–F154": 3.12}, "bonded_neighbours_Å": {"F151": "Sn139 1.90", "F154": "Sn143 1.90", "Si157": "Cl158 2.02, Cl160 2.02, Cl161 2.03, Cl159 2.03", "Cl158": "Si157 2.02", "Cl161": "Si157 2.03"}, "bader_charges_e": {"F151": -0.7, "F154": -0.7, "Si157": 3.03, "Cl158": -0.74, "Cl161": -0.74, "sum over the atoms from the gas": 0.04}, "gap_eV": {"r²SCAN+rVV10": 0.93, "HSE06-D3(BJ)": 1.68}, "dipole_e_Å": 0.1}, {"state": "the path's start", "is": "a minimum", "energy_eV": -0.4, "lengths_Å": {"Cl158–Sn139": 5.14, "Si157–F151": 3.41, "Si157–Cl158": 2.01, "F151–Sn139": 1.9}}, {"state": "the saddle", "is": "a saddle", "energy_eV": 0.69, "lengths_Å": {"Cl158–Sn139": 2.7, "Si157–F151": 1.84, "Si157–Cl158": 2.22, "F151–Sn139": 2.16}, "angles_deg": {"Si157–Cl158–Sn139": 94, "F151–Sn139–Cl158": 61, "Cl158–Si157–F151": 76, "Sn139–F151–Si157": 128}, "imaginary_wavenumber_per_cm": 51, "bonded_neighbours_Å": {"Sn139": "O127 2.08, O121 2.08, O131 2.10, O123 2.10, O109 2.19, F151 2.16, Cl158 2.70", "F151": "Si157 1.84, Sn139 2.16", "Si157": "F151 1.84, Cl159 2.04, Cl160 2.05, Cl161 2.08, Cl158 2.22", "Cl158": "Si157 2.22, Sn139 2.70"}, "bader_charges_e": {"Sn139": 2.58, "F151": -0.84, "Si157": 3.05, "Cl158": -0.65}, "gap_eV": {"r²SCAN+rVV10": 0.47, "HSE06-D3(BJ)": 1.2}, "dipole_e_Å": -0.03}, {"state": "the path's end", "is": "a minimum", "energy_eV": -1.22, "lengths_Å": {"Cl158–Sn139": 2.31, "Si157–F151": 1.58, "Si157–Cl158": 5.11, "F151–Sn139": 5.54}, "bonded_neighbours_Å": {"Sn139": "O121 2.10, O123 2.10, O127 2.10, O131 2.10, O109 2.11, Cl158 2.31", "F151": "Si157 1.58", "Si157": "F151 1.58, Cl159 2.01, Cl161 2.02, Cl160 2.02", "Cl158": "Sn139 2.31"}, "bader_charges_e": {"Sn139": 2.5, "F151": -0.86, "Si157": 3.14, "Cl158": -0.52}, "gap_eV": {"r²SCAN+rVV10": 1.14, "HSE06-D3(BJ)": 1.94}, "dipole_e_Å": 0.25}, {"state": "the surface after the step", "is": "a minimum", "lengths_Å": {"Cl158–Sn139": 2.31}, "bonded_neighbours_Å": {"Sn139": "O123 2.10, O131 2.10, O121 2.10, O127 2.10, O109 2.11, Cl158 2.31", "Cl158": "Sn139 2.31"}, "bader_charges_e": {"Sn139": 2.5, "Cl158": -0.52}, "gap_eV": {"r²SCAN+rVV10": 1.32, "HSE06-D3(BJ)": 2.19}, "band_edges_from_the_vacuum_eV": {"r²SCAN+rVV10": {"highest_filled": -8.92, "lowest_empty": -7.6}, "HSE06-D3(BJ)": {"highest_filled": -9.65, "lowest_empty": -7.46}}, "dipole_e_Å": 0.11}, {"state": "the leaving gas", "is": "a molecule of SiCl₃F", "lengths_Å": {"Si157–F151": 1.57}, "bonded_neighbours_Å": {"F151": "Si157 1.57", "Si157": "F151 1.57, Cl159 2.01, Cl160 2.01, Cl161 2.01"}, "bader_charges_e": {"F151": -0.86, "Si157": 3.14}, "homo_lumo_gap_eV": {"r²SCAN+rVV10": 7.46, "HSE06-D3(BJ)": 8.19}}]}, "structures": {"about": "Positions in Å of the reacting groups and the atoms that hold them, with the vacuum along +z. The minima and saddles are r²SCAN+rVV10's. The slab is periodic in its plane, so two bonded atoms may be printed a cell apart.", "the path's start": "O109 7.16 0.92 16.07; O121 9.24 0.74 18.05; O123 6.62 -1.09 18.06; O127 5.08 1.11 18.04; O131 7.70 2.94 18.03; Sn139 7.16 0.92 18.15; F151 7.15 0.95 20.05; Si157 8.27 -0.66 22.84; Cl158 7.18 0.98 23.28; Cl159 7.15 -1.97 21.78; Cl160 9.91 -0.12 21.78; Cl161 8.87 -1.56 24.55", "the saddle": "O109 7.16 0.93 16.11; O121 9.23 0.74 18.10; O123 6.60 -1.09 17.95; O127 5.10 1.11 18.09; O131 7.70 2.92 18.04; Sn139 7.16 0.91 18.30; F151 7.69 -0.26 20.05; Si157 7.71 0.27 21.80; Cl158 6.68 1.93 20.76; Cl159 6.73 -1.46 22.26; Cl160 9.75 0.14 21.75; Cl161 7.48 1.30 23.59", "the path's end": "O109 7.16 0.92 16.09; O121 9.25 0.74 18.02; O123 6.61 -1.10 18.03; O127 5.08 1.10 18.04; O131 7.71 2.94 18.04; Sn139 7.17 0.91 18.20; F151 8.53 -3.64 21.04; Si157 9.35 -3.34 22.35; Cl158 7.18 0.90 20.51; Cl159 10.07 -5.06 23.09; Cl160 10.84 -2.04 21.90; Cl161 8.07 -2.49 23.65"}, "run_times": ["search for a molecule's low forms with the learned potential OrbMol-v2, 2 runs (5 atoms): 13 to 18 s each on 8 vCPUs (AMD EPYC).", "search for the step's paths with the learned potential PET-MAD and D3(BJ) (161 atoms): 4,735 s on 16 vCPUs (Intel Xeon).", "r²SCAN+rVV10 relaxation, with the learned potential PET-MAD choosing the steps, 6 runs (156 to 161 atoms): 64 to 146 s each on 16 vCPUs (AMD EPYC, Intel Xeon).", "r²SCAN+rVV10 single point, with a search for lower electronic states, 9 runs (156 to 161 atoms): 91 to 673 s each on 16 vCPUs (AMD EPYC, Intel Xeon).", "r²SCAN+rVV10 relaxation of a molecule in the DFT code, with the learned potential PET-MAD choosing the steps, 3 runs (5 atoms): 16 to 33 s each on 8 vCPUs (AMD EPYC).", "r²SCAN+rVV10 single point of a molecule in the DFT code, with a search for lower electronic states, 5 runs (5 atoms): 22 to 41 s each on 8 vCPUs (AMD EPYC).", "r²SCAN+rVV10 search for saddles and their ends in the DFT code, with the learned potential PET-MAD choosing the steps (161 atoms): 1,829 s on 16 vCPUs (Intel Xeon).", "rev-vdW-DF2 single point of a molecule in the DFT code, with a search for lower electronic states, 4 runs (5 atoms): 15 to 32 s each on 8 vCPUs (AMD EPYC).", "RPBE single point of a molecule in the DFT code, with a search for lower electronic states, 4 runs (5 atoms): 8 to 12 s each on 8 vCPUs (AMD EPYC).", "HSE06-D3(BJ) single point of a molecule in the DFT code, with a search for lower electronic states, 4 runs (5 atoms): 16 to 28 s each on 8 vCPUs (AMD EPYC).", "rev-vdW-DF2 single point, with a search for lower electronic states, 3 runs (156 atoms): 50 to 110 s each on 16 vCPUs (AMD EPYC, Intel Xeon).", "RPBE single point, with a search for lower electronic states, 3 runs (156 atoms): 62 to 140 s each on 16 vCPUs (AMD EPYC, Intel Xeon).", "HSE06-D3(BJ) single point, with a search for lower electronic states (156 atoms): 17 s on one H100.", "rev-vdW-DF2 single points on 4 structures in the DFT code, with a search for lower electronic states (161 atoms): 716 s on 16 vCPUs (Intel Xeon).", "RPBE single points on 4 structures in the DFT code, with a search for lower electronic states (161 atoms): 534 s on 16 vCPUs (Intel Xeon).", "HSE06-D3(BJ) single points on 4 structures in the DFT code, with a search for lower electronic states (161 atoms): 83 s on one H100.", "r²SCAN+rVV10 force constants by finite differences in the DFT code, 5 runs (156 to 161 atoms): 1,008 to 2,056 s each on 16 vCPUs (AMD EPYC, Intel Xeon).", "r²SCAN+rVV10 force constants by finite differences in the DFT code, 2 runs (5 atoms): 74 to 106 s each on 8 vCPUs (AMD EPYC).", "search for bound states with the learned potential PET-MAD and D3(BJ) (161 atoms): 300 s on 16 vCPUs (Intel Xeon).", "HSE06-D3(BJ) single point, with a search for lower electronic states, 2 runs (156 atoms): 15 to 19 s each on one H200.", "ωB97M-V single point, with a search for lower electronic states, 2 runs (156 atoms): 35 to 38 s each on one H200.", "search for low forms with the learned potential PET-MAD and D3(BJ) (156 atoms): 1,111 s on 16 vCPUs (AMD EPYC).", "r²SCAN+rVV10 relaxation of a molecule in the DFT code, with the learned potential OrbMol-v2 choosing the steps, 2 runs (5 atoms): 16 to 17 s each on 16 vCPUs (AMD EPYC).", "ωB97M-V single point of a molecule in the DFT code, with a search for lower electronic states, 2 runs (5 atoms): 87 to 99 s each on 8 vCPUs (AMD EPYC)."]}